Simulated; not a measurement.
{"formula": "In8IrO8", "space_group": "Fm-3m", "property": "surface energy and work function", "of": {"face": "(1 1 0)", "termination": "2 In, with 2 O at 0.17 Å beneath it as cut"}, "method": {"name": "r²SCAN on a slab", "program": "dft", "known_error": "In our r²SCAN tests on four faces of Fe and Ni, work functions were 0.25 to 1.0 eV too low, and Fe's mean surface energy matched measurement; other magnets' are untested."}, "notes": ["The slab was started in the crystal's magnetic order, and no other was tried at the face.", "The surface stress is rough: in our test on one face of a metal, it went from 0.8 to 1.9 N/m with the mesh and the thickness.", "The cut isn't flat, but goes round some atoms.", "The cut breaks 16.1 In–O (2.25 Å) bonds per nm², for the two new faces together.", "The slab is bare and stoichiometric. A learned potential (PET-OMat) chose its cut and starting positions, from which r²SCAN relaxed it. A reconstruction may have been missed, and no other thickness was tried.", "The values leave out spin–orbit coupling.", "The remaining notes are on the crystal's structure and ground state.", "Without a U, r²SCAN can turn an insulating oxide or halide with moments into a metal.", "r²SCAN can give a metal moments that are too large, or that the real one lacks, and can choose the wrong order."], "values": {"surface_energy_J_per_m2": 0.8, "work_function_eV": 5.07, "tensile_surface_stress_averaged_over_directions_N_per_m": 0.3, "outer_atoms_move_out_from_slab_middle_A": {"In": -0.3}}, "structure": {"cell": {"a": 10.26}, "sites": [["In", "8c", 0.25, 0.25, 0.25], ["In", "24e", 0.2557, 0, 0], ["Ir", "4a", 0, 0, 0], ["O", "32f", 0.3662, 0.3662, 0.3662]], "relaxed_in": "r²SCAN", "starting_structure": "a guess, made by putting other elements into another crystal's structure, and relaxing or resizing it with learned potentials", "slab": {"atoms": 51, "thickness_A": 10.9, "surface_cell": {"a": 7.25, "b": 10.26, "gamma": 90.0}}}, "ground_state": {"method": "r²SCAN", "program": "dft", "energy_above_hull_meV_per_atom": 47, "magnetic_order": "ferromagnetic", "kind_of_order_is_decided_in_this_method": false}, "notes_on_the_results": {"notes": ["The remaining notes are on the crystal's structure and ground state.", "The ground state's Fermi level lies less than 0.1 eV below a gap of about 1.0 eV, with 1 hole between them for every 17 atoms."]}, "run_times": {"this_property": ["The learned potential PET-OMat, first guess at the structure, which DFT may not use (17 atoms): 14 s on 4 vCPUs (AMD EPYC).", "The learned potential PET-OMat, screening and relaxations of candidate slabs, 4 runs: from 83 s (at most 96 atoms, 1 face) to 4.6 min (at most 96 atoms, 7 faces) on 16 vCPUs (AMD EPYC), summing to 13 min.", "r²SCAN relaxation in a fixed cell, 5 runs (spin-polarised, cell with vacuum): from 30 s (34 atoms, 25 k-points, 5 steps) to 13 min (85 atoms, 15 k-points, 9 steps) on 16 vCPUs (AMD EPYC), summing to 28 min.", "r²SCAN single point, 7 runs: from 34 s (34 atoms, 64 k-points, spin-polarised, cell with vacuum) to 3.2 min (85 atoms, 32 k-points, cell with vacuum) on 16 vCPUs (AMD EPYC), summing to 11 min.", "Together these used 14 vCPU-hours.", "These runs were for 3 cuts of its faces together."]}}